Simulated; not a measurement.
{"formula": "Na3Cr2PuS6", "space_group": "C2/m", "property": "Bader charges", "method": {"name": "r²SCAN, with Bader's analysis of the density", "program": "our DFT code", "known_error": "In our tests on over 100 crystals, our DFT code's and VASP's mean charges of an element differed by 0.01 e in the median, and by about 0.3 e at most, in perchlorates, where our DFT code's match a calculation with all the electrons."}, "notes": ["A Bader charge is not an oxidation state: in a salt it's usually smaller, and in an alloy it also counts how the atoms share the space.", "Our own script averages the atoms' charges, and gives any maximum of the density on a bond between two like atoms of a non-metal or metalloid to those atoms.", "The values leave out spin–orbit coupling.", "The remaining notes are on the crystal's structure and ground state.", "A partly filled 5f shell has several states in r²SCAN, and a calculation can end in one that is up to 0.1 eV per atom above the lowest, with another gap and another ranking of the magnetic orders.", "r²SCAN puts the filled 5f levels of plutonium too high and the empty ones too low, so the real gap may be much wider than r²SCAN's.", "The ground state's two gaps alone don't show whether spin–orbit coupling has inverted the bands.", "With spin–orbit coupling a gap in r²SCAN is usually too narrow, unless the bands are inverted, so it needn't be nearer the real one than the gap without.", "r²SCAN can choose the wrong magnetic order, or give one to a crystal that really has none."], "caution": "The crystal's structure or ground state is in some doubt; see the notes after the results.", "values": {"mean_charges_e": {"Na": 0.86, "Cr": 1.41, "Pu": 1.8, "S": -1.2}, "mean_basin_volumes_Å3": {"Na": 9.2, "Cr": 10.2, "Pu": 19.5, "S": 28.3}}, "structure": {"cell": {"a": 6.419, "b": 11.173, "c": 6.971, "beta": 108.49}, "sites": [["Na", "2a", 0, 0, 0], ["Na", "4g", 0, 0.339, 0], ["Cr", "4h", 0, 0.1672, 0.5], ["Pu", "2d", 0, 0.5, 0.5], ["S", "4i", 0.2066, 0, 0.7149], ["S", "8j", 0.2465, 0.1827, 0.2897]], "relaxed_in": "r²SCAN", "starting_structure": "a calculated one from the Alexandria database"}, "ground_state": {"method": "r²SCAN", "program": "our DFT code", "energy_above_hull_meV_per_atom": 44, "magnetic_order": "ferromagnetic", "kind_of_order_is_decided_in_this_method": false}, "notes_on_the_results": {"notes": ["The remaining notes are on the crystal's structure and ground state.", "The ground state's moments on plutonium are the spins alone, without the orbital moments that spin–orbit coupling brings. The real moments on plutonium, and their order, may be quite different, or they may vanish.", "The magnetic order is undecided, since the lowest states are too close to rank with confidence.", "The gap depends on the order: in r²SCAN and on the same k-points, another state, with opposed spins and no net moment, has a gap that is 0.16 eV wider."]}, "run_times": {"this_property": ["Our DFT code, r²SCAN single point with Bader charges (12 atoms, 192 k-points, spin-polarised): 63 s on 16 vCPUs (Intel Xeon)."]}}